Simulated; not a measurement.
{"formula": "RbCmP4O12", "space_group": "C2/c", "property": "electric field gradients and quadrupole couplings", "method": {"name": "r²SCAN", "program": "dft", "known_error": "In our tests on 74 crystals, none a known magnet or with a U, 83 quadrupole couplings lay typically 10% from the measured ones, but small ones can be far off, and in four salts with nearly degenerate d orbitals Fe's Mössbauer splittings were mostly 1.6 to 3 times too large."}, "notes": ["The gradients are for atoms at rest. Vzz is the tensor's principal value of largest size. A coupling is the size of eQVzz/h, for the isotope's tabulated quadrupole moment Q (Stone, IAEA, INDC(NDS)-0833, 2021). A site's number counts its element's sites in the structure's order.", "Spin–orbit coupling is left out, which can move the gradients at and beside Cm. In our tests it moved some heavy elements' by next to nothing, and Bi's in Bi₂Se₃ by over half.", "The gradients are those of the magnetic state, whose order, uneven filling of the orbitals or slight distortion can give a site a gradient or an asymmetry that the structure's symmetry forbids. Where it makes a site's atoms differ, the largest is given. An NQR line leaves out the hyperfine field of that order, which would split it.", "The remaining notes are on the crystal's structure and ground state.", "Nearly all the compounds of Cm from which the hull is built are copies of like elements' compounds, so a missing competing phase is likelier than usual.", "The gap in r²SCAN is typically 20 to 30% too narrow, by our tests.", "With spin–orbit coupling a gap in r²SCAN is usually too narrow, so it needn't be nearer the real one than the gap without.", "r²SCAN can choose the wrong magnetic order, or give one to a crystal that really has none."], "caution": "The crystal's structure or ground state is in some doubt; see the notes after the results.", "values": {"sites": {"Rb": {"Vzz_1e21_V_per_m2": -2.8, "asymmetry": 0.72, "Vzz_axis": "along b", "isotope": "87Rb", "quadrupole_coupling_size_MHz": 9.03, "highest_NQR_line_MHz": 4.89}, "Cm": {"Vzz_1e21_V_per_m2": null}, "P1": {"Vzz_1e21_V_per_m2": -7.43, "asymmetry": 0.67}, "P2": {"Vzz_1e21_V_per_m2": -7.91, "asymmetry": 0.58}, "O1": {"Vzz_1e21_V_per_m2": 8.52, "asymmetry": 0.08, "isotope": "17O", "quadrupole_coupling_size_MHz": 5.27, "highest_NQR_line_MHz": 1.58}, "O2": {"Vzz_1e21_V_per_m2": 13.6, "asymmetry": 0.23, "isotope": "17O", "quadrupole_coupling_size_MHz": 8.4, "highest_NQR_line_MHz": 2.49}, "O3": {"Vzz_1e21_V_per_m2": 13.8, "asymmetry": 0.41, "isotope": "17O", "quadrupole_coupling_size_MHz": 8.56, "highest_NQR_line_MHz": 2.49}, "O4": {"Vzz_1e21_V_per_m2": 8.57, "asymmetry": 0.29, "isotope": "17O", "quadrupole_coupling_size_MHz": 5.3, "highest_NQR_line_MHz": 1.57}, "O5": {"Vzz_1e21_V_per_m2": 8.73, "asymmetry": 0.33, "isotope": "17O", "quadrupole_coupling_size_MHz": 5.41, "highest_NQR_line_MHz": 1.59}, "O6": {"Vzz_1e21_V_per_m2": 8.71, "asymmetry": 0.22, "isotope": "17O", "quadrupole_coupling_size_MHz": 5.39, "highest_NQR_line_MHz": 1.6}}}, "structure": {"cell": {"a": 7.89, "b": 12.768, "c": 10.649, "beta": 110.99}, "sites": [["Rb", "4e", 0, 0.1862, 0.25], ["Cm", "4e", 0, 0.8783, 0.25], ["P", "8f", 0.0391, 0.3334, 0.9924], ["P", "8f", 0.2169, 0.4771, 0.4405], ["O", "8f", 0.0624, 0.2519, 0.6063], ["O", "8f", 0.0679, 0.431, 0.9091], ["O", "8f", 0.0977, 0.3754, 0.4374], ["O", "8f", 0.1479, 0.0085, 0.4209], ["O", "8f", 0.2072, 0.3034, 0.1056], ["O", "8f", 0.2236, 0.0319, 0.6761]], "relaxed_in": "r²SCAN", "starting_structure": "a guess, made by putting other elements into another crystal's structure, with its cell estimated from like compounds, by learned potentials and a fit to DFT's volumes"}, "ground_state": {"method": "r²SCAN", "program": "dft", "energy_above_hull_meV_per_atom": 5, "magnetic_order": "ferromagnetic", "kind_of_order_is_decided_in_this_method": false}, "notes_on_the_results": {"notes": ["In 10²¹ V/m², Vzz comes out as −9.79 (asymmetry 0.25) at Cm. That isn't given as a value, since the f shell may be partly filled, and this calculation can't be relied on for which of its orbitals are filled.", "The remaining notes are on the crystal's structure and ground state.", "The crystal lies 5 meV per atom above another structure of this formula, one built by analogy with a form of RbNdP₄O₁₂, in space group P2_1/c.", "The magnetic order is undecided, since the lowest states are too close to rank with confidence.", "The gap depends on the order: in r²SCAN and on the same k-points, another state, with opposed spins and no net moment, has a gap that is 0.05 eV wider."]}, "run_times": {"this_property": ["r²SCAN single point with electric field gradients (36 atoms, 100 k-points, spin-polarised): 79 s on 16 vCPUs (Intel Xeon)."]}}